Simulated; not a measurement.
{"formula": "NH4FeBP2O8(OH)", "space_group": "P2_1/c", "property": "relaxed structure and formation energy", "method": {"name": "r²SCAN+U (U = 2.5 eV on Fe)", "program": "dft", "known_error": "On oxides and halides with a U in our tests, it missed measured formation enthalpies by 0.03 eV per atom and volumes by 1% on average. Its competing phases and elements may have used any of our builds. Put on one zero, their energies agreed within 0.13 meV per atom in nine of ten, but about one magnetic run in fifty ended in another state."}, "notes": ["The hull is built from a list of measured and predicted phases of these elements, in the same method. Most of those were relaxed by a learned potential and then loosely by DFT, which in a few left the potential's cell as it was.", "The energies of the metals with a U, and of O₂, F₂ and Cl₂, each have a shift that is fitted to measured formation enthalpies.", "The formation energy leaves out zero-point energy, which matters with so much hydrogen, and in our tests those of compounds rich in N–H bonds lay 0.06 to 0.19 eV per atom below their measured enthalpies.", "A label such as H1 counts that element's sites, in the structure's order.", "Our list of phases has no other structure of this formula, so none was compared.", "In our tests on oxides, the gap in r²SCAN with a U missed measured ones by 0.5 eV on average, and was about as often too wide as too narrow.", "r²SCAN+U can choose the wrong magnetic order, or give one to a crystal that really has none."], "values": {"formation_energy_eV_per_atom": -1.812, "energy_above_hull_meV_per_atom": 0, "band_gap_eV": 3.04, "gap_is_direct": true, "least_direct_gap_eV": 3.04, "density_g_per_cm3": 2.6, "volume_Å3_per_atom": 9.79, "magnetic_order": "antiferromagnetic", "kind_of_order_is_decided_in_this_method": true, "net_moment_μB_per_formula_unit": 0.0, "dimensions_of_bonding": 3, "is_polar": false, "nearest_neighbours_Å": {"H–O": 0.96, "N–H": 1.02, "B–O": 1.46, "P–O": 1.51, "Fe–O": 1.95}, "neighbours": {"N": "4 H (2 at 1.02, 1 at 1.03 and 1 at 1.04 Å)", "H1": "1 N at 1.02 Å, facing 1 O at 2.27 Å (N–H···O 163°)", "H2 and H3": "1 N at 1.03 to 1.04 Å, facing 1 O at 1.80 to 1.90 Å (N–H···O 164 to 174°)", "H4": "1 N at 1.02 Å, facing 1 O at 2.02 Å (N–H···O 149°)", "H5": "1 O at 0.96 Å, facing 1 O at 2.70 Å (O–H···O 119°)", "Fe": "6 O at 1.95 to 2.11 Å [FeO₆ octahedron, angles 85 to 97°]", "B": "4 O (2 at 1.46, 1 at 1.47 and 1 at 1.48 Å)", "P1 and P2": "4 O at 1.51 to 1.57 Å", "O1, O2, O3, O6 and O7": "1 P at 1.51 to 1.54 Å and 1 Fe at 1.95 to 2.04 Å (P–O–Fe 128 to 142°)", "O4, O8 and O9": "1 B at 1.46 to 1.47 Å and 1 P at 1.56 to 1.57 Å (B–O–P 122 to 134°)", "O5": "1 H at 0.96 Å, 1 B at 1.48 Å and 1 Fe at 2.11 Å (B–O–Fe 119°)"}, "lowest_mixture_of_other_formulas": [{"formula": "(NH4)2Fe3(P2O7)2·2H2O", "space_group": "P2_1/c", "share_of_atoms": 0.649, "formation_energy_eV_per_atom": -1.617, "structure_is_from": "the Materials Project"}, {"formula": "BPO4", "space_group": "I-4", "share_of_atoms": 0.21, "formation_energy_eV_per_atom": -2.579, "structure_is_from": "the Materials Project"}, {"formula": "H3BO3", "space_group": "P3_2", "share_of_atoms": 0.123, "formation_energy_eV_per_atom": -1.673, "structure_is_from": "the Materials Project"}, {"formula": "N2", "share_of_atoms": 0.018}], "energy_above_that_mixture_meV_per_atom": -14}, "measured": ["Measured at an unlisted temperature: a = 9.370 Å, b = 8.309 Å, c = 9.680 Å and β = 102.05° (Chemistry of Materials, 2001; COD 4000105). The relaxed volume is 1.0% larger. In the measured cell, the relaxed fractional coordinates put every atom but H within 0.13 Å of its measured place, and every H within 0.32 Å. A measured place of H is often rough, above all where it was found with X-rays, which hardly see H and put it too near the atom that it is bonded to.", "Measured: density 2.618 g/cm³ (monoclinic, calculated from X-ray cell).", "Measured: density 2.628 g/cm³ (monoclinic, calculated from X-ray cell).", "Measured: volume 9.70 Å³/atom (293 K, diffraction)."], "structure": {"cell": {"a": 9.47, "b": 8.265, "c": 9.764, "beta": 103.13}, "sites": [["N", "4e", 0.1747, 0.0932, 0.0686], ["H", "4e", 0.1088, 0.1874, 0.0266], ["H", "4e", 0.1389, 0.0463, 0.1532], ["H", "4e", 0.1738, 0.005, -0.006], ["H", "4e", 0.2776, 0.1353, 0.1068], ["H", "4e", 0.3963, 0.0836, 0.5019], ["Fe", "4e", 0.2111, 0.6563, 0.934], ["B", "4e", 0.3323, 0.0661, 0.6902], ["P", "4e", 0.0772, 0.5572, 0.2053], ["P", "4e", 0.4207, 0.7442, 0.7229], ["O", "4e", 0.0732, 0.514, 0.8047], ["O", "4e", 0.0865, 0.6623, 0.0789], ["O", "4e", 0.1165, 0.6479, 0.3461], ["O", "4e", 0.1873, 0.0867, 0.7162], ["O", "4e", 0.3123, 0.0519, 0.5357], ["O", "4e", 0.3501, 0.632, 0.8109], ["O", "4e", 0.3638, 0.7186, 0.5666], ["O", "4e", 0.407, 0.5757, 0.2642], ["O", "4e", 0.4117, 0.2146, 0.7384]], "relaxed_in": "r²SCAN+U (U = 2.5 eV on Fe)", "before_relaxation": {"source": "a measured one from the Crystallography Open Database", "space_group": "P2_1/c", "cell": {"a": 9.37, "b": 8.309, "c": 9.68, "beta": 102.05}, "sites": [["N", "4e", 0.1833, 0.0967, 0.0612], ["H", "4e", 0.125, 0.166, 0.03], ["H", "4e", 0.16, 0.062, 0.135], ["H", "4e", 0.173, 0.02, 0.005], ["H", "4e", 0.266, 0.125, 0.079], ["H", "4e", 0.39, 0.078, 0.509], ["Fe", "4e", 0.2118, 0.6532, 0.9296], ["B", "4e", 0.3333, 0.0627, 0.6904], ["P", "4e", 0.0755, 0.5623, 0.2044], ["P", "4e", 0.422, 0.7427, 0.7153], ["O", "4e", 0.0771, 0.5059, 0.8083], ["O", "4e", 0.091, 0.6658, 0.0781], ["O", "4e", 0.1117, 0.6538, 0.3441], ["O", "4e", 0.1855, 0.082, 0.717], ["O", "4e", 0.3186, 0.0525, 0.5356], ["O", "4e", 0.3453, 0.6286, 0.7978], ["O", "4e", 0.3708, 0.7236, 0.5575], ["O", "4e", 0.4077, 0.5798, 0.262], ["O", "4e", 0.4104, 0.2107, 0.7447]]}}, "notes_on_the_results": {"notes": ["DFT reaches this structure both by itself and after a learned potential has taken the relaxation's first steps. No distortion of lower symmetry was looked for, except any that an order of spins or orbitals brings, so the crystal may be unstable against one.", "Through its 6 O, Fe shares corners with 1 B and 5 P. Through its 4 O, B shares corners with 1 Fe and 3 P. Through its 4 O, P1 shares corners with 3 Fe and 1 B. Through its 4 O, P2 shares corners with 2 Fe and 2 B. That count leaves out N.", "The formation energy is relative to N₂ molecules, H₂ molecules, Fe's fitted energy, α-rhombohedral B, black P (measured enthalpies usually start from red P or else from white P, which lies higher) and O₂'s fitted energy.", "The relaxed crystal is itself among the listed phases, one from the Materials Project, and the Materials Project or the COD lists a sample in its space group.", "Occupations of the d shells' natural orbitals, out of 1 for each spin, with U = 2.5 eV on Fe: Fe, majority 1.00 × 2, 0.99 × 3 and minority 0.23, 0.22, 0.09 × 2, 0.07.", "The band gap is direct, at the zone-boundary point k = (0, 0.5, 0). The conduction bands are as low at the zone-boundary point k = (0, 0, 0.5), to within 0.01 eV. Here k is in the reciprocal axes of the conventional cell."]}, "run_times": {"relaxation_and_ground_state": ["The learned potential PET-OMat, first guess at the structure, which DFT may not use (76 atoms): 24 s on 4 vCPUs (AMD EPYC).", "r²SCAN+U single point, 20 runs: from 11 s (76 atoms, 18 k-points, light settings) to 44 s (152 atoms, 8 k-points, spin-polarised, light settings) on 16 vCPUs (AMD EPYC), summing to 8.0 min.", "r²SCAN+U relaxation, 4 runs (76 atoms, spin-polarised): from 39 s (8 k-points, 9 steps) to 74 s (60 k-points, 3 steps) on 16 vCPUs (AMD EPYC), summing to 4.1 min.", "r²SCAN+U single point with band energies, 2 runs (76 atoms, 60 k-points, spin-polarised): 68 s (bands at 16 k-points) and 1.9 min (bands at 69 k-points) on 16 vCPUs (AMD EPYC).", "Together these used 4.1 vCPU-hours."]}}